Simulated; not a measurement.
{"formula": "Ba2CaPt7B2", "space_group": "R-3m", "property": "plasma frequency and Fermi velocity", "method": {"name": "r²SCAN", "program": "The DFT code and BoltzTraP2 26.3.1", "known_error": "In our tests on 28 metals, its plasma frequencies missed the measured ones by 13% in the median and were mostly too high, most of all in the magnets Fe and FeSn, at 1.7 and 2.6 times the measured."}, "notes": ["BoltzTraP2 interpolated the bands from 5668 irreducible k-points. The sums over the Fermi surface are at 300 K, without spin–orbit coupling. The plasma frequency is Drude's, unscreened. All electrons are taken to have one mean free path λ, which isn't calculated. Correlations that make electrons heavier are left out."], "structure": {"cell": {"a": 5.596, "c": 23.697}, "sites": [["Ba", "6c", 0, 0, 0.1424], ["Ca", "3a", 0, 0, 0], ["Pt", "3b", 0, 0, 0.5], ["Pt", "18h", 0.1647, 0.8353, 0.3953], ["B", "6c", 0, 0, 0.3306]], "relaxed_in": "r²SCAN", "starting_structure": "a calculated one from the Open Quantum Materials Database"}, "values": {"plasma_frequency_eV": 2.85, "rms_fermi_velocity_1e5_m_per_s": 5.45, "resistivity_times_mean_free_path_1e-16_ohm_m2": 34.6, "lowest_plasma_frequency_eV": 2.06, "highest_plasma_frequency_eV": 3.99, "resistivity_times_mean_free_path_along_best_axis_1e-16_ohm_m2": 18.9, "resistivity_times_mean_free_path_along_worst_axis_1e-16_ohm_m2": 59.6}, "ground_state": {"method": "r²SCAN", "program": "dft", "energy_above_hull_meV_per_atom": 0, "magnetic_order": "none"}, "notes_on_the_results": {"notes": ["The plasma frequency is 2.06 eV in the ab plane and 3.99 along c, with a root mean square of 2.85. On their own k-mesh, these sums have 0.19 states per eV and atom at the Fermi level.", "The resistivity times λ is 59.6 × 10⁻¹⁶ Ω m² in the ab plane and 18.9 along c, with a harmonic mean of 34.6."]}, "run_times": {"this_property": ["r²SCAN single point with band energies (12 atoms, 196 k-points, bands at 48 k-points): 25 s on 4 vCPUs (AMD EPYC).", "r²SCAN single point with band energies, 16 runs (12 atoms, 196 k-points): from 15 s (bands at 132 k-points) to 39 s (bands at 945 k-points) on 16 vCPUs, summing to 7.8 min.", "BoltzTraP2, band interpolation and Boltzmann transport, 5 runs (12 atoms): from 4 s (5 bands, 48 irreducible k-points) to 46 s (6 bands, 2,128 irreducible k-points) on 4 vCPUs (AMD EPYC), summing to 70 s.", "BoltzTraP2, band interpolation and Boltzmann transport (12 atoms, 5 bands, 5,668 irreducible k-points): 1.9 min on 32 vCPUs (AMD EPYC).", "Together these used 3.2 vCPU-hours."]}}